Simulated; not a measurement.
{"formula": "La8Bi5As", "space_group": "I-4", "property": "plasma frequency and Fermi velocity", "method": {"name": "r²SCAN+rVV10", "program": "The DFT code and BoltzTraP2 26.3.1", "known_error": "In our tests on 28 metals, its plasma frequencies missed the measured ones by 13% in the median and were mostly too high, most of all in the magnets Fe and FeSn, at 1.7 and 2.6 times the measured."}, "notes": ["BoltzTraP2 interpolated the bands from 186 irreducible k-points. The sums over the Fermi surface are at 300 K, without spin–orbit coupling. The plasma frequency is Drude's, unscreened. All electrons are taken to have one mean free path λ, which isn't calculated. Correlations that make electrons heavier are left out.", "These are the figures of the magnetic order that is given, and can change much with that order."], "caution": "The crystal's structure or ground state is in some doubt; see the notes after the results.", "values": {"plasma_frequency_eV": 1.44, "rms_fermi_velocity_1e5_m_per_s": 1.67, "resistivity_times_mean_free_path_1e-16_ohm_m2": 44.3, "lowest_plasma_frequency_eV": 1.25, "highest_plasma_frequency_eV": 1.53, "resistivity_times_mean_free_path_along_best_axis_1e-16_ohm_m2": 39.4, "resistivity_times_mean_free_path_along_worst_axis_1e-16_ohm_m2": 58.9, "spin_polarisation_of_current_percent": -5}, "structure": {"cell": {"a": 9.713, "c": 9.812}, "sites": [["La", "8g", 0.0694, 0.3226, 0.949], ["La", "8g", 0.0717, 0.1976, 0.2988], ["Bi", "2a", 0, 0, 0], ["Bi", "8g", 0.1186, 0.2456, 0.6261], ["As", "2c", 0, 0.5, 0.25]], "relaxed_in": "r²SCAN+rVV10", "starting_structure": "a calculated one from the Alexandria database"}, "ground_state": {"method": "r²SCAN+rVV10", "program": "dft", "energy_above_hull_meV_per_atom": 35, "magnetic_order": "ferromagnetic"}, "notes_on_the_results": {"notes": ["The plasma frequency is 1.53 eV in the ab plane and 1.25 along c, with a root mean square of 1.44.", "The resistivity times λ is 39.4 × 10⁻¹⁶ Ω m² in the ab plane and 58.9 along c, with a harmonic mean of 44.3.", "The mean plasma frequency is 0.99 eV for the majority spin and 1.04 eV for the minority spin, which add in squares. In these sums the two spins have 0.35 and 0.59 states per eV and atom, with root-mean-square velocities of 1.90 and 1.53 × 10⁵ m/s. With one relaxation time, the current's spin polarisation is 5%, in favour of the minority spin.", "The remaining notes are on the crystal's structure and ground state.", "DFT often gives a metal weak moments that the real one lacks, so this one's may not be real."]}, "run_times": {"this_property": ["r²SCAN+rVV10 single point with band energies, 5 runs (14 atoms, 192 k-points, spin-polarised): from 67 s (bands at 32 k-points) to 2.9 min (bands at 320 k-points) on 16 vCPUs (AMD EPYC), summing to 9.6 min.", "BoltzTraP2, band interpolation and Boltzmann transport, 3 runs (14 atoms): from 3 s (16 bands, 75 irreducible k-points) to 4 s (16 bands, 186 irreducible k-points) on 4 vCPUs (Intel Xeon), summing to 11 s.", "Together these used 2.6 vCPU-hours."]}}